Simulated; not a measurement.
{"formula": "FeAu2F8", "space_group": "P2_1/c", "property": "magnetic moments under pressure", "method": {"name": "r²SCAN+U (U = 2.5 eV on Fe), from cells of slightly less and more volume with the shape and atoms relaxed, at 0 K", "program": "dft", "known_error": "In our tests of r²SCAN on three strongly magnetic metals, the net moment's fall with pressure was within 12% of the measured one in two of them, but three times too small in YFe₂, and in 29 crystals whose d ln m/d ln V was 1 or more, another meta-GGA found no magnetic order in half, and typically differed by a factor of two in the rest."}, "notes": ["The values leave out spin–orbit coupling.", "The remaining notes are on the crystal's structure and ground state.", "r²SCAN+U can choose the wrong magnetic order, or give one to a crystal that really has none."], "caution": "Some of these results are doubtful; see the notes after them.", "values": {"log_moment_slope_with_log_volume": -0.02, "hydrostatic_bulk_modulus_GPa": 20.1}, "structure": {"cell": {"a": 5.565, "b": 5.472, "c": 10.84, "beta": 107.72}, "sites": [["Fe", "2a", 0, 0, 0], ["Au", "4e", 0.3737, 0.2113, 0.3308], ["F", "4e", 0.0729, 0.1066, 0.1795], ["F", "4e", 0.1614, 0.2124, 0.4534], ["F", "4e", 0.3144, 0.6793, 0.5259], ["F", "4e", 0.4228, 0.7072, 0.2864]], "relaxed_in": "r²SCAN+U (U = 2.5 eV on Fe)", "starting_structure": "a guess, made by putting other elements into another crystal's structure, and relaxing or resizing it with learned potentials"}, "ground_state": {"method": "r²SCAN+U", "program": "dft", "energy_above_hull_meV_per_atom": 79, "magnetic_order": "ferromagnetic"}, "notes_on_the_results": {"notes": ["With 2% less and more volume (steps of 0.02 in ln V), and the shape and atoms relaxed, in the same magnetic order, the pressure changes by +0.45 and −0.35 GPa, which is a bulk modulus of 20.1 GPa. Each 1% of volume changes a by 0.08%, b by 0.59% and c by 0.33%, and the angles too.", "The integral of the spin density's size, which is 0.49 μB per atom, changes by +0.04% when squeezed and by −0.05% when stretched, so d ln m/d ln V is −0.02. The net moment doesn't change.", "Its elastic constants didn't settle whether the structure is mechanically stable, and these results are for it with its symmetry kept.", "The remaining notes are on the crystal's structure and ground state.", "The ground state's Fermi level lies about 0.4 eV above a gap of about 1.0 eV, with 2 electrons between them for every 22 atoms.", "The crystal comes out as a metal with its U, which suits insulators: a U favours moments, and an order of charges or orbitals that would open a gap can be missed."]}, "run_times": {"this_property": ["r²SCAN+U relaxation in a fixed cell, 9 runs (22 atoms, 320 k-points, spin-polarised): from 56 s (4 steps) to 2.9 min (5 steps) on 16 vCPUs, summing to 19 min."]}}